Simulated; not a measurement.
{"formula": "Y3InAl3", "space_group": "C2/m", "property": "plasma frequency and Fermi velocity", "method": {"name": "r²SCAN", "program": "The DFT code and BoltzTraP2 26.3.1", "known_error": "In our tests on 28 metals, its plasma frequencies missed the measured ones by 13% in the median and were mostly too high, most of all in the magnets Fe and FeSn, at 1.7 and 2.6 times the measured."}, "notes": ["BoltzTraP2 interpolated the bands from 1256 irreducible k-points. The sums over the Fermi surface are at 300 K, without spin–orbit coupling. The plasma frequency is Drude's, unscreened. All electrons are taken to have one mean free path λ, which isn't calculated. Correlations that make electrons heavier are left out.", "These are the figures of the magnetic order that is given, and can change much with that order."], "caution": "The crystal's structure or ground state is in some doubt; see the notes after the results.", "values": {"plasma_frequency_eV": 2.22, "rms_fermi_velocity_1e5_m_per_s": 3.0, "resistivity_times_mean_free_path_1e-16_ohm_m2": 32.3, "lowest_plasma_frequency_eV": 2.05, "highest_plasma_frequency_eV": 2.47, "resistivity_times_mean_free_path_along_best_axis_1e-16_ohm_m2": 26.5, "resistivity_times_mean_free_path_along_worst_axis_1e-16_ohm_m2": 36.6, "spin_polarisation_of_current_percent": 34}, "structure": {"cell": {"a": 11.134, "b": 4.495, "c": 14.522, "beta": 109.45}, "sites": [["Y", "4i", 0.0232, 0, 0.3757], ["Y", "4i", 0.106, 0, 0.9251], ["Y", "4i", 0.2355, 0, 0.2198], ["In", "4i", 0.2625, 0, 0.6107], ["Al", "4i", 0.3773, 0, 0.454], ["Al", "4i", 0.3941, 0, 0.9255], ["Al", "4i", 0.4777, 0, 0.7753]], "relaxed_in": "r²SCAN", "starting_structure": "a calculated one from the Alexandria database"}, "ground_state": {"method": "r²SCAN", "program": "dft", "energy_above_hull_meV_per_atom": 79, "magnetic_order": "ferromagnetic", "kind_of_order_is_decided_in_this_method": false}, "notes_on_the_results": {"notes": ["The plasma frequency is 2.47 eV at 5° from c, 2.11 along b and 2.05 at 5° from the normal to the bc plane, with a root mean square of 2.22.", "The resistivity times λ is 26.5 × 10⁻¹⁶ Ω m² at 8° from c, 35.7 at 8° from the normal to the bc plane and 36.6 along b, with a harmonic mean of 32.3.", "The mean plasma frequency is 1.82 eV for the majority spin and 1.27 eV for the minority spin, which add in squares. In these sums the two spins have 0.29 and 0.23 states per eV and atom, with root-mean-square velocities of 3.29 and 2.59 × 10⁵ m/s. With one relaxation time, the current's spin polarisation is 34%, in favour of the majority spin.", "The remaining notes are on the crystal's structure and ground state.", "The magnetic order is undecided, since the lowest states are too close to rank with confidence. DFT often gives a metal weak moments that the real one lacks, so this one's may not be real."]}, "run_times": {"this_property": ["r²SCAN single point with band energies, 8 runs (14 atoms, 384 k-points, spin-polarised): from 48 s (bands at 82 k-points) to 91 s (bands at 628 k-points) on 16 vCPUs (AMD EPYC), summing to 8.9 min.", "BoltzTraP2, band interpolation and Boltzmann transport, 4 runs (14 atoms): from 3 s (18 bands, 82 irreducible k-points) to 9 s (19 bands, 1,256 irreducible k-points) on 4 vCPUs (Intel Xeon), summing to 19 s.", "Together these used 2.4 vCPU-hours."]}}